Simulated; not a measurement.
{"formula": "In3AsSe2S", "space_group": "Pmn2_1", "property": "infrared spectrum", "method": {"name": "r²SCAN+rVV10, from the harmonic vibrations at Γ and the Born charges, with the response to a field in r²SCAN", "program": "dft", "known_error": "In our tests of r²SCAN on 200 measured infrared and Raman lines of 41 crystals, half of the frequencies were within 1.6% and nine in ten within 7%, soft ones worst, but no intensity was compared with a measurement."}, "notes": ["By symmetry, the optical modes are 7A2, seen in Raman spectra alone; and 13A1 + 6B1 + 13B2, seen in both Raman and infrared spectra.", "Only a few kinds of bond are examined in naming a mode's motion, so it may also stretch others.", "The lines are at their harmonic, transverse frequencies. Stability away from Γ wasn't calculated. Intensities are areas, averaged over directions and for a mole of the formula as it's written. A relative one has the largest as 100, and is null where symmetry forbids the line. Brackets give the direction of the field that is absorbed. Only the main shares of the kinetic energy are given."], "caution": "Some of these results are doubtful; see the notes after them.", "structure": {"cell": {"a": 4.116, "b": 16.499, "c": 5.856}, "sites": [["In", "2a", 0, 0.0679, 0], ["In", "2a", 0, 0.5658, 0.0231], ["In", "2a", 0, 0.8007, 0.0222], ["As", "2a", 0, 0.9323, 0.7688], ["Se", "2a", 0, 0.4264, 0.8072], ["Se", "2a", 0, 0.6832, 0.7476], ["S", "2a", 0, 0.1975, 0.7792]], "relaxed_in": "r²SCAN+rVV10", "starting_structure": "a calculated one, made by putting other elements into a structure from the Materials Project or the Crystallography Open Database and relaxing it with the learned potential PET-OMat"}, "values": {"infrared_active_lines": 32, "strongest_line_cm-1": 249, "its_intensity_km_per_mol": 273, "total_intensity_km_per_mol": 1655, "highest_polar_longitudinal_frequency_cm-1": 320, "lines": [{"frequency_cm-1": 15, "symmetry": "B1 (∥ a)", "relative_intensity": 0, "raman_active": true, "kinetic_energy": "In 59%, Se 26%"}, {"frequency_cm-1": 26, "symmetry": "A2", "relative_intensity": null, "raman_active": true, "kinetic_energy": "Se 98%"}, {"frequency_cm-1": 28, "symmetry": "A1 (∥ c)", "relative_intensity": 0, "raman_active": true, "kinetic_energy": "In 57%, Se 30%"}, {"frequency_cm-1": 30, "symmetry": "B1 (∥ a)", "relative_intensity": 6, "raman_active": true, "kinetic_energy": "Se 86%"}, {"frequency_cm-1": 38, "symmetry": "A2", "relative_intensity": null, "raman_active": true, "kinetic_energy": "In 75%"}, {"frequency_cm-1": 50, "symmetry": "B2 (∥ b)", "relative_intensity": 0, "raman_active": true, "kinetic_energy": "In 66%, Se 17%"}, {"frequency_cm-1": 52, "symmetry": "A2", "relative_intensity": null, "raman_active": true, "kinetic_energy": "In 73%, As 18%"}, {"frequency_cm-1": 55, "symmetry": "B1 (∥ a)", "relative_intensity": 0, "raman_active": true, "kinetic_energy": "In 79%"}, {"frequency_cm-1": 55, "symmetry": "A2", "relative_intensity": null, "raman_active": true, "kinetic_energy": "In 74%, Se 21%"}, {"frequency_cm-1": 58, "symmetry": "B2 (∥ b)", "relative_intensity": 0, "raman_active": true, "kinetic_energy": "In 54%, Se 28%"}, {"frequency_cm-1": 59, "symmetry": "A1 (∥ c)", "relative_intensity": 0, "raman_active": true, "kinetic_energy": "In 70%"}, {"frequency_cm-1": 68, "symmetry": "A1 (∥ c)", "relative_intensity": 0, "raman_active": true, "kinetic_energy": "In 67%, Se 20%"}, {"frequency_cm-1": 79, "symmetry": "B2 (∥ b)", "relative_intensity": 0, "raman_active": true, "kinetic_energy": "Se 52%, In 47%"}, {"frequency_cm-1": 90, "symmetry": "A1 (∥ c)", "relative_intensity": 7, "raman_active": true, "kinetic_energy": "In 62%, Se 31%"}, {"frequency_cm-1": 95, "symmetry": "B2 (∥ b)", "relative_intensity": 4, "raman_active": true, "kinetic_energy": "In 66%, Se 22%"}, {"frequency_cm-1": 103, "symmetry": "A1 (∥ c)", "relative_intensity": 0, "raman_active": true, "kinetic_energy": "In 67%, S 29%"}, {"frequency_cm-1": 134, "symmetry": "A1 (∥ c)", "relative_intensity": 0, "raman_active": true, "kinetic_energy": "Se 92%"}, {"frequency_cm-1": 151, "symmetry": "B2 (∥ b)", "relative_intensity": 0, "raman_active": true, "kinetic_energy": "In 76%, S 17%"}, {"frequency_cm-1": 170, "symmetry": "B1 (∥ a)", "relative_intensity": 56, "raman_active": true, "kinetic_energy": "Se 62%, In 38%", "motion": "stretches In–Se"}, {"frequency_cm-1": 177, "symmetry": "A2", "relative_intensity": null, "raman_active": true, "kinetic_energy": "Se 73%, In 27%", "motion": "stretches In–Se"}, {"frequency_cm-1": 179, "symmetry": "B2 (∥ b)", "relative_intensity": 0, "raman_active": true, "kinetic_energy": "Se 86%", "motion": "stretches In–Se"}, {"frequency_cm-1": 191, "symmetry": "B2 (∥ b)", "relative_intensity": 17, "raman_active": true, "kinetic_energy": "S 35%, In 27%, As 25%"}, {"frequency_cm-1": 198, "symmetry": "A1 (∥ c)", "relative_intensity": 15, "raman_active": true, "kinetic_energy": "Se 47%, In 28%, S 15%", "motion": "stretches In–Se"}, {"frequency_cm-1": 202, "symmetry": "A1 (∥ c)", "relative_intensity": 19, "raman_active": true, "kinetic_energy": "Se 36%, S 24%, In 21%", "motion": "stretches In–Se"}, {"frequency_cm-1": 203, "symmetry": "B2 (∥ b)", "relative_intensity": 40, "raman_active": true, "kinetic_energy": "In 42%, Se 41%, As 16%", "motion": "stretches In–Se"}, {"frequency_cm-1": 216, "symmetry": "A1 (∥ c)", "relative_intensity": 67, "raman_active": true, "kinetic_energy": "As 56%, In 35%"}, {"frequency_cm-1": 217, "symmetry": "B2 (∥ b)", "relative_intensity": 9, "raman_active": true, "kinetic_energy": "As 50%, Se 21%, In 16%"}, {"frequency_cm-1": 226, "symmetry": "B1 (∥ a)", "relative_intensity": 68, "raman_active": true, "kinetic_energy": "As 60%, In 38%"}, {"frequency_cm-1": 227, "symmetry": "A2", "relative_intensity": null, "raman_active": true, "kinetic_energy": "As 64%, In 34%"}, {"frequency_cm-1": 228, "symmetry": "B2 (∥ b)", "relative_intensity": 83, "raman_active": true, "kinetic_energy": "In 40%, Se 34%, As 26%", "motion": "stretches In–Se"}, {"frequency_cm-1": 236, "symmetry": "A1 (∥ c)", "relative_intensity": 14, "raman_active": true, "kinetic_energy": "In 39%, As 34%, Se 28%", "motion": "stretches In–Se"}, {"frequency_cm-1": 236, "symmetry": "A1 (∥ c)", "relative_intensity": 3, "raman_active": true, "kinetic_energy": "In 36%, As 26%, S 20%"}, {"frequency_cm-1": 241, "symmetry": "B2 (∥ b)", "relative_intensity": 1, "raman_active": true, "kinetic_energy": "In 46%, Se 33%, As 18%", "motion": "stretches In–Se"}, {"frequency_cm-1": 248, "symmetry": "B2 (∥ b)", "relative_intensity": 3, "raman_active": true, "kinetic_energy": "In 38%, Se 25%, As 21%"}, {"frequency_cm-1": 249, "symmetry": "B1 (∥ a)", "relative_intensity": 100, "raman_active": true, "kinetic_energy": "S 83%", "motion": "stretches In–S"}, {"frequency_cm-1": 249, "symmetry": "A1 (∥ c)", "relative_intensity": 0, "raman_active": true, "kinetic_energy": "Se 56%, In 39%", "motion": "stretches In–Se"}, {"frequency_cm-1": 250, "symmetry": "A2", "relative_intensity": null, "raman_active": true, "kinetic_energy": "S 82%", "motion": "stretches In–S"}, {"frequency_cm-1": 304, "symmetry": "B2 (∥ b)", "relative_intensity": 37, "raman_active": true, "kinetic_energy": "S 87%", "motion": "stretches In–S"}, {"frequency_cm-1": 310, "symmetry": "A1 (∥ c)", "relative_intensity": 51, "raman_active": true, "kinetic_energy": "S 85%", "motion": "stretches In–S"}]}, "ground_state": {"method": "r²SCAN+rVV10", "program": "dft", "energy_above_hull_meV_per_atom": 36, "magnetic_order": "none"}, "notes_on_the_results": {"notes": ["The second strongest line, at 228 cm⁻¹, is 83% as strong as the strongest, so a small error could make them change places.", "The Born charges, as means over directions and each element's atoms, are 2.72 for In, −1.99 for As, −1.87 for Se and −2.44 for S. A line's dipole needn't follow from the mean Born charges, since their principal values run from 2.00 to 3.22 for In, from −2.88 to −0.83 for Se and from −3.01 to −1.43 for S.", "The lowest vibration at Γ, at 15 cm⁻¹, is too near zero to tell whether the crystal would distort.", "The remaining notes are on the crystal's structure and ground state.", "In r²SCAN+rVV10, a gap as narrow as this crystal's is often half the real one, or less."]}, "run_times": {"this_property": ["r²SCAN+rVV10 finite-difference Γ-point phonons with their ground state, 2 runs (14 atoms): 4.8 min (112 k-points) and 14 min (420 k-points) on 16 vCPUs (AMD EPYC).", "r²SCAN DFPT permittivity and Born charges with their ground state (14 atoms, 112 k-points, further k-points of its own for the field's response): 88 s on 16 vCPUs (AMD EPYC).", "Together these used 5.4 vCPU-hours."]}}